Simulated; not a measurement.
{"formula": "NaCrV2O7", "space_group": "C2", "property": "Bader charges", "method": {"name": "r²SCAN+U (U = 1 eV on Cr and 1 eV on V), with Bader's analysis of the density", "program": "our DFT code", "known_error": "In our tests on over 100 crystals, our DFT code's and VASP's mean charges of an element differed by 0.01 e in the median, and by about 0.3 e at most, in perchlorates, where our DFT code's match a calculation with all the electrons."}, "notes": ["Sites are numbered by element in the order of the structure's list, and are given only where an element's atoms differ by 0.05 e or more.", "A Bader charge is not an oxidation state: in a salt it's usually smaller, and in an alloy it also counts how the atoms share the space.", "Our own script averages the atoms' charges, and gives any maximum of the density on a bond between two like atoms of a non-metal or metalloid to those atoms.", "The remaining notes are on the crystal's structure and ground state.", "In our tests on oxides, the gap in r²SCAN with a U missed measured ones by 0.5 eV on average, and was about as often too wide as too narrow.", "r²SCAN+U can choose the wrong magnetic order, or give one to a crystal that really has none."], "values": {"mean_charges_e": {"Na": 0.89, "Cr": 1.98, "V": 2.3, "O": -1.07}, "charges_of_unlike_sites_e": {"O1": -1.11, "O2": -1.07, "O3": -1.05, "O4": -1.06}, "mean_basin_volumes_Å3": {"Na": 8.3, "Cr": 7.8, "V": 7.4, "O": 15.1}}, "structure": {"cell": {"a": 7.135, "b": 8.259, "c": 4.753, "beta": 102.84}, "sites": [["Na", "2a", 0, 0, 0], ["Cr", "2a", 0, 0.6129, 0], ["V", "4c", 0.2092, 0.2652, 0.4181], ["O", "2b", 0, 0.1736, 0.5], ["O", "4c", 0.1225, 0.785, 0.2695], ["O", "4c", 0.1469, 0.4445, 0.2569], ["O", "4c", 0.2177, 0.6349, 0.811]], "relaxed_in": "r²SCAN+U (U = 1 eV on Cr and 1 eV on V)", "starting_structure": "a calculated one from the Open Quantum Materials Database"}, "ground_state": {"method": "r²SCAN+U", "program": "our DFT code", "energy_above_hull_meV_per_atom": 10, "magnetic_order": "antiferromagnetic"}, "run_times": {"this_property": ["Our DFT code, r²SCAN+U single point with Bader charges (22 atoms, 144 k-points, spin-polarised): 37 s on 16 vCPUs (Intel Xeon)."]}}